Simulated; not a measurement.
{"formula": "TmMn4Al8", "space_group": "I4/mmm", "property": "plasma frequency and Fermi velocity", "method": {"name": "r²SCAN", "program": "Our DFT code and BoltzTraP2 26.3.1", "known_error": "In our tests on 28 metals, its plasma frequencies missed the measured ones by 13% in the median and were mostly too high, most of all in the magnets Fe and FeSn, at 1.7 and 2.6 times the measured."}, "notes": ["BoltzTraP2 interpolated the bands from 900 irreducible k-points. The sums over the Fermi surface are at 300 K, without spin–orbit coupling. The plasma frequency is Drude's, unscreened. All electrons are taken to have one mean free path λ, which isn't calculated. Correlations that make electrons heavier are left out.", "These are the figures of the magnetic order that is given, and can change much with that order.", "The remaining notes are on the crystal's structure and ground state.", "Tm is calculated as trivalent, with its 4f electrons held in the core, so their moment and levels are left out. Its PAW file is pslibrary's, regenerated with an added f projector that was set by agreement with VASP.", "A non-collinear magnetic order, of which none was calculated, may be lower.", "r²SCAN can give a metal moments that are too large, or that the real one lacks, and can choose the wrong order."], "caution": "The crystal's structure or ground state is in some doubt; see the notes after the results.", "values": {"plasma_frequency_eV": 2.61, "rms_fermi_velocity_1e5_m_per_s": 3.73, "resistivity_times_mean_free_path_1e-16_ohm_m2": 28.3, "lowest_plasma_frequency_eV": 2.31, "highest_plasma_frequency_eV": 3.14, "resistivity_times_mean_free_path_along_best_axis_1e-16_ohm_m2": 19.3, "resistivity_times_mean_free_path_along_worst_axis_1e-16_ohm_m2": 36.9}, "structure": {"cell": {"a": 8.854, "c": 5.073}, "sites": [["Tm", "2a", 0, 0, 0], ["Mn", "8f", 0.25, 0.25, 0.25], ["Al", "8i", 0.3411, 0, 0], ["Al", "8j", 0.2798, 0.5, 0]], "relaxed_in": "r²SCAN", "starting_structure": "a calculated one from the Materials Project"}, "ground_state": {"method": "r²SCAN", "program": "our DFT code", "energy_above_hull_meV_per_atom": 0, "magnetic_order_without_4f_moments": "antiferromagnetic"}, "notes_on_the_results": {"notes": ["The plasma frequency is 2.31 eV in the ab plane and 3.14 along c, with a root mean square of 2.61. On their own k-mesh, these sums have 0.29 states per eV and atom at the Fermi level.", "The resistivity times λ is 36.9 × 10⁻¹⁶ Ω m² in the ab plane and 19.3 along c, with a harmonic mean of 28.3.", "The remaining notes are on the crystal's structure and ground state.", "Against the structure on which the magnetic orders were first compared, the lowest one's relaxation strains the crystal by up to 2.4% and shifts atoms by up to 0.04 Å."]}, "run_times": {"this_property": ["Our DFT code, r²SCAN single point with band energies, 11 runs (26 atoms, 250 k-points, spin-polarised): from 25 s (bands at 30 k-points) to 83 s (bands at 378 k-points) on 16 vCPUs (AMD EPYC), summing to 11 min.", "BoltzTraP2, band interpolation and Boltzmann transport, 5 runs (26 atoms, 22 bands): from 3 s (30 irreducible k-points) to 13 s (900 irreducible k-points) on 4 vCPUs (AMD EPYC), summing to 30 s.", "Together these used 3.1 vCPU-hours."]}}